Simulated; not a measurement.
{"formula": "C20H18N4O15P2V4", "space_group": "P-1", "property": "orbital make-up of the electronic states", "method": {"name": "r²SCAN+rVV10, with Löwdin's projections of the states", "program": "our DFT code", "known_error": "In our tests on 61 crystals, our DFT code and VASP agreed within 0.05 eV on a centre and 1 point on a share nine times in ten, but another choice of orbitals often changes a share by 10 to 60% of itself, and typically moves a centre by 0.1 eV, or by 0.3 for an early metal's d and 0.7 for a metal's p."}, "notes": ["Our DFT code projects the states on free atoms' orbitals, made orthogonal by Löwdin's method, and our own script averages over energy, so counts and shares are approximate.", "A shell's centre is the mean energy of the middle 80% of its filled states, over all its element's atoms, and its marks are the means around their 10% and 90% points. Its count includes its share of the bonds, so a formally empty shell has one too.", "Energies are from the valence-band top, and states are counted down to −12 eV. A shell may have gaps between its marks, so its centre is a mean and needn't be a level. Weight in a distant band can pull a mark far out, and the centre too.", "The shares of the highest filled and the lowest empty state are means over any states that are degenerate with them. Those within 0.3 eV can differ, since a flatter band nearby can outweigh that state.", "The rest of the states lies in shells that aren't named, such as most elements' outer s, or in no orbital, as between the atoms. Most metals' empty p shells aren't projected on, so their neighbours' counts and shares take in part of that weight.", "The remaining notes are on the crystal's structure and ground state.", "Without a U, the gap in r²SCAN+rVV10 of a compound with moments on an open d shell can be several times too narrow.", "r²SCAN+rVV10 can choose the wrong magnetic order, or give one to a crystal that really has none."], "caution": "Some of these results are doubtful; see the notes after them.", "values": {"filled_shells": {"N 2p": {"electrons_per_atom": 3.4, "centre_eV": -5.19, "lower_mark_eV": -9.6, "upper_mark_eV": -2.4}, "H 1s": {"electrons_per_atom": 0.6, "centre_eV": -6.81, "lower_mark_eV": -10.3, "upper_mark_eV": -4.1}, "V 3d": {"electrons_per_atom": 3.0, "centre_eV": -4.49, "lower_mark_eV": -6.8, "upper_mark_eV": -0.7}, "C 2p": {"electrons_per_atom": 2.6, "centre_eV": -5.66, "lower_mark_eV": -9.5, "upper_mark_eV": -2.3}, "P 3p": {"electrons_per_atom": 1.1, "centre_eV": -7.29, "lower_mark_eV": -9.2, "upper_mark_eV": -4.4}, "O 2p": {"electrons_per_atom": 4.9, "centre_eV": -4.55, "lower_mark_eV": -7.8, "upper_mark_eV": -2.7}}, "shares_within_0.3_eV_of_the_valence_band_top_percent": {"V 3d": 81, "O 2p": 12, "C 2p": 5, "P 3p": 1, "the rest": 1}, "shares_within_0.3_eV_of_the_conduction_band_bottom_percent": {"V 3d": 72, "O 2p": 22, "C 2p": 1, "P 3p": 1, "the rest": 3}, "shares_of_the_highest_filled_state_percent": {"V 3d": 80, "O 2p": 13, "C 2p": 5, "P 3p": 1, "the rest": 1}, "shares_of_the_lowest_empty_state_percent": {"V 3d": 73, "O 2p": 22, "C 2p": 1, "the rest": 3}}, "structure": {"cell": {"a": 8.232, "b": 9.093, "c": 9.532, "alpha": 96.78, "beta": 110.17, "gamma": 99.13}, "sites": [["N", "2i", 0.369, 0.0912, 0.7127], ["N", "2i", 0.4355, 0.6917, 0.3506], ["H", "2i", 0.0166, 0.7679, 0.4103], ["H", "2i", 0.0467, 0.5757, 0.7908], ["H", "2i", 0.0668, 0.7854, 0.6874], ["H", "2i", 0.1976, 0.9649, 0.3345], ["H", "2i", 0.2256, 0.4723, 0.5221], ["H", "2i", 0.2393, 0.4994, 0.2671], ["H", "2i", 0.3005, 0.9946, 0.8743], ["H", "2i", 0.3543, 0.1331, 0.2832], ["H", "2i", 0.4398, 0.658, 0.7507], ["V", "2i", 0.0278, 0.8128, 0.0206], ["V", "2i", 0.4463, 0.7249, 0.1215], ["C", "2i", 0.1144, 0.8591, 0.4952], ["C", "2i", 0.1424, 0.8677, 0.6481], ["C", "2i", 0.2148, 0.9689, 0.4525], ["C", "2i", 0.2711, 0.9846, 0.7534], ["C", "2i", 0.3192, 0.5638, 0.511], ["C", "2i", 0.324, 0.5794, 0.3695], ["C", "2i", 0.3408, 0.0847, 0.5633], ["C", "2i", 0.4378, 0.6672, 0.6379], ["C", "2i", 0.4458, 0.2158, 0.3811], ["C", "2i", 0.4519, 0.2058, 0.5275], ["P", "2i", 0.2204, 0.4251, 0.8775], ["O", "1a", 0, 0, 0], ["O", "2i", 0.0324, 0.2924, 0.1455], ["O", "2i", 0.0983, 0.4968, 0.7498], ["O", "2i", 0.1045, 0.2708, 0.8789], ["O", "2i", 0.2406, 0.8184, 0.1175], ["O", "2i", 0.2757, 0.5272, 0.0309], ["O", "2i", 0.3642, 0.3919, 0.8228], ["O", "2i", 0.4808, 0.7917, 0.9846]], "relaxed_in": "r²SCAN+rVV10", "starting_structure": "a measured one from the Crystallography Open Database"}, "ground_state": {"method": "r²SCAN+rVV10", "program": "our DFT code", "energy_above_hull_meV_per_atom": 179, "magnetic_order": "antiferromagnetic"}, "notes_on_the_results": {"notes": ["What a shell has below the lowest energy that is counted, as in the 2s bands of N, O and F, is left out, so its count can be short. That limit may run through a band here, so the marks and centres of H 1s may depend on it."]}, "run_times": {"this_property": ["Our DFT code, r²SCAN+rVV10 single point with density of states (63 atoms, 36 k-points, 392-point k-mesh for the density of states, spin-polarised): 21 min on 16 vCPUs (AMD EPYC)."]}}